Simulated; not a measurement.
{"formula": "Cu2HfTe2S", "space_group": "C2/m", "property": "point defect", "of": {"defect": "F on S's site"}, "method": {"name": "r²SCAN supercell at one k-point, searched from several starting structures in PBEsol, corrected for its size, and set against HSE06's band edges", "program": "VASP 6.6.1, with our DFT code for the band edges and the permittivity, and pydefect 0.10.1 for the correction", "known_error": "Twenty donors' levels were 0.15 eV from measured ones on average, but the seven deeper than 0.1 eV were 0.4 off and the worst 1.4; formation energies were 0.5 eV off for Schottky and Frenkel pairs, nearly all in halides, and a like calculation of neutral oxygen vacancies was 0.8 eV off; those tests had no host whose gap r²SCAN closes."}, "notes": ["The remaining notes are on the crystal's structure and ground state.", "r²SCAN puts Cu's and Ag's filled d levels too high, so such a compound's gap is typically 0.6 to 1.1 eV too narrow, and can close."], "caution": "Some of these results are doubtful; see the notes after them.", "structure": {"cell": {"a": 20.422, "b": 3.977, "c": 7.238, "beta": 103.85}, "sites": [["Cu", "4i", 0.0536, 0, 0.1445], ["Cu", "4i", 0.2872, 0, 0.5806], ["Hf", "4i", 0.3565, 0, 0.9692], ["Te", "4i", 0.0689, 0, 0.7899], ["Te", "4i", 0.2511, 0, 0.2164], ["S", "4i", 0.403, 0, 0.6972]], "relaxed_in": "r²SCAN", "starting_structure": "a calculated one from the Open Quantum Materials Database"}, "values": {"host_band_gap_eV": 0.4, "stable_charges": [1, 0], "transition_levels": [{"charges": "+1/0", "above_valence_band_eV": 0.38, "below_conduction_band_eV": 0.03, "kind": "shallow donor"}], "formation_energy_with_fermi_level_at_valence_band_top_eV": {"+1": 1.2, "0": 1.57}, "formation_energy_with_fermi_level_in_mid_gap_eV": 1.4, "growth_for_these_energies": {"favours_the_defect": "most", "chemical_potentials_from_elements_at_0_K_eV": {"F": -4.42, "S": -1.37}, "in_equilibrium_with": ["the phases into which the crystal would decompose, in its place", "elemental Cu", "solid Cu₇Te₄ from OQMD", "solid HfS₂ from the Materials Project", "solid Cu₂HfTe₃ from the Materials Project", "solid HfF₄ from the Materials Project"]}}, "ground_state": {"method": "r²SCAN", "program": "our DFT code", "energy_above_hull_meV_per_atom": 53, "magnetic_order": "none"}, "notes_on_the_results": {"notes": ["Charges from +1 to −1 were calculated, in a supercell of 48 atoms whose images lie 10.8 Å apart. There, at one mean-value k-point, away from Γ, VASP relaxed eleven defect structures with PBEsol, and then, with r²SCAN, the best at each charge that the defect held. A relaxation stops, often at its first step in the second functional, once it is predicted to gain under 4 meV more in the first or 8 meV in the second, and that gain is counted. One that runs out of steps may have up to 50 meV left. The size correction (after Kumagai and Oba) uses a static permittivity of 10 to 26 by axis, from our DFT code's perturbation theory with r²SCAN. That functional gives this crystal a direct gap of only 0.38 eV, so the permittivity is a rough one, from a coarse k-mesh that avoids the points of high symmetry.", "Aligned by the mean electrostatic potential, HSE06's valence-band top lies 0.30 eV below r²SCAN's, and its conduction-band bottom 0.04 eV above r²SCAN's, whose gap is 0.06 eV with the supercell's settings. Spin–orbit coupling is left out, and may narrow that gap by up to a few tenths of an eV. Unless it is said below, a deep level stays put while those edges move, so its depth changes by that edge's shift.", "The level (+1/0) is shallow: no deeper state of its electron was found by a search that began in PBEsol, and a hydrogen-like model with a calculated band mass of 0.41 free-electron masses binds it by roughly 0.027 eV.", "At a charge of +1, it has 1 Hf at 1.90 Å, where S had 3 Cu at 2.31 to 2.36 Å and 1 Hf at 2.38 Å (of which 3 Cu are now 2.80 to 3.03 Å away), and lies 0.5 Å off the site, and 3 Cu atoms have moved 0.6 to 0.7 Å away from the defect's site.", "These energies put the crystal 53 meV per atom above its competing phases of other formulas, so it is taken as level with them, which narrows the chemical potentials' range or fixes them.", "At a charge of −1 the extra electrons spread widely from each of the search's usual starting structures that settled in PBEsol, whose conduction band lies too low. So four distorted starting structures were relaxed again at a k-point where that band lies 0.09 eV higher. None gave a settled structure with those electrons localised in the gap. A DX centre isn't ruled out.", "With the Fermi level at the valence-band top, the formation energy is 3.06 eV at a charge of −1. By these runs that charge is never stable, and in a larger cell the defect may not keep it.", "F₂ is taken as no richer than at 1000 K and 1 bar, and all else is at 0 K. No growth is in equilibrium with so unstable a crystal. Its own atoms' chemical potentials are on average 0.05 eV higher than those that are used, and one element's may be many times that, which would shift the formation energies, but not the levels.", "With so narrow a gap in r²SCAN the bands are far from parabolic, so the band mass is rough, and so is a shallow level's depth. Only the nearest neighbours are listed, so longer bonds may be left out."]}, "run_times": {"this_property": ["Our DFT code, r²SCAN single point, 2 runs (12 atoms): 11 s (36 k-points) and 32 s (150 k-points) on 4 vCPUs (Intel Xeon).", "Our DFT code, r²SCAN single point with band energies, 2 runs (12 atoms, 96 k-points): 9 s (bands at 31 k-points) and 17 s (bands at 138 k-points) on 16 vCPUs (Intel Xeon).", "Our DFT code, r²SCAN single point with band energies, 4 runs (12 atoms): from 24 s (96 k-points, bands at 13 k-points) to 30 s (96 k-points, bands at 26 k-points) on 4 vCPUs (Intel Xeon), summing to 1.8 min.", "Our DFT code, HSE06 single point with band energies, 3 runs (12 atoms, 80 k-points): from 5.5 min (bands at 2 k-points) to 8.9 min (bands at 10 k-points) on 16 vCPUs (Intel Xeon), summing to 21 min.", "Our DFT code, HSE06 single point (12 atoms, 80 k-points): 3.6 min on 16 vCPUs (Intel Xeon).", "Our DFT code, r²SCAN DFPT permittivity and Born charges with their ground state (12 atoms, 36 k-points): 6.4 min on 16 vCPUs (Intel Xeon).", "Our DFT code, r²SCAN DFPT Γ-point phonons with their ground state (12 atoms, 36 k-points): 25 min on 16 vCPUs (Intel Xeon).", "pydefect, finite-size charge corrections, 10 runs: 2 to 3 s each on 4 vCPUs (AMD EPYC), summing to 29 s.", "Its runs, timed or not, include those on the perfect crystal, and any on an element, but not those behind its hull of competing phases."]}}